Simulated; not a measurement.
{"formula": "GdScO2", "space_group": "R-3m", "property": "band gap", "method": {"name": "HSE06, without phonons or spin–orbit coupling", "program": "dft"}, "notes": ["Whether the gap is direct is judged in the zone of the magnetic cell, which is twice as large as the crystal's primitive cell and folds its bands.", "HSE06 with spin–orbit coupling isn't set up here for magnets.", "The remaining notes are on the crystal's structure and ground state.", "r²SCAN can choose the wrong magnetic order, or give one to a crystal that really has none."], "structure": {"cell": {"a": 3.629, "c": 18.304}, "sites": [["Gd", "3a", 0, 0, 0], ["Sc", "3b", 0, 0, 0.5], ["O", "6c", 0, 0, 0.3902]], "relaxed_in": "r²SCAN", "starting_structure": "a calculated one from the Alexandria database"}, "values": {"band_gap_eV": 0.59, "gap_type": "indirect", "least_direct_gap_eV": 0.84, "band_gap_with_spin_orbit_eV": null}, "ground_state": {"method": "r²SCAN", "program": "dft", "energy_above_hull_meV_per_atom": 101, "band_gap_eV": 0.5, "magnetic_order": "antiferromagnetic"}, "notes_on_the_results": {"on_the_method": {"known_error": "In our tests on 27 semiconductors to which it gave under 1 eV, HSE06 missed the measured gap by 0.2 eV on average."}}, "run_times": {"this_property": ["HSE06 single point with band energies (8 atoms, 64 k-points, bands at 2 k-points, spin-polarised): 37 s on 16 vCPUs (AMD EPYC).", "PBEsol+U single point, 2 runs (8 atoms, 16 k-points, spin-polarised): 4 to 10 s each on 4 vCPUs (Intel Xeon).", "PBEsol+U search for the lowest filling of the orbitals (8 atoms, 16 k-points, spin-polarised, light settings): 12 s on 4 vCPUs (Intel Xeon).", "HSE06 single point with band energies (8 atoms, 64 k-points, bands at 2 k-points, spin-polarised): 48 s on 16 vCPUs (AMD EPYC).", "Together these used 24 vCPU-minutes."]}}